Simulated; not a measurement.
{"formula": "NiSnOS", "space_group": "P-1", "property": "refractive index and optical absorption", "method": {"name": "r²SCAN by independent particles, moved to HSE06's gap, without excitons, local fields, phonons or spin–orbit coupling", "program": "dft", "known_error": "We have no test on magnets, and in our tests on 54 other crystals with direct gaps over 1.2 eV, it missed the refractive index measured below the gap by 3% on average."}, "notes": ["The onsets share the error of HSE06's gap. In our tests on 44 magnetic insulators of 3d metals, HSE06 missed the measured gap, mostly an edge of absorption, by 0.7 eV on average, and was usually too wide.", "The remaining notes are on the crystal's structure and ground state.", "r²SCAN can choose the wrong magnetic order, or give one to a crystal that really has none."], "caution": "Some of these results are doubtful; see the notes after them.", "values": {"refractive_index_at_long_wavelengths": 3.13, "electronic_permittivity": 9.81, "refractive_index_at_589_nm": 4.36, "refractive_index_at_589_nm_by_polarisation": {"at 20° from a": 3.94, "nearly perpendicular to the ac plane": 4.27, "at 19° from c": 4.87}, "birefringence_at_long_wavelengths": 0.311, "birefringence_at_589_nm": 0.934, "abbe_number": null, "onset_of_direct_absorption_at_1_per_μm_eV": 2.03, "onset_above_band_gap_eV": 0.44, "onset_of_direct_absorption_at_10_per_μm_eV": 2.17, "direct_absorption_at_589_nm_per_μm": 3.7, "efficiency_of_an_ideal_solar_cell_0.5_μm_thick_by_direct_absorption_percent": 16.5}, "structure": {"cell": {"a": 4.623, "b": 4.908, "c": 6.314, "alpha": 69.44, "beta": 89.71, "gamma": 89.98}, "sites": [["Ni", "2i", 0.2494, 0.2666, 0.4625], ["Sn", "2i", 0.2879, 0.7869, 0.906], ["O", "2i", 0.2678, 0.3668, 0.1297], ["S", "2i", 0.2471, 0.7318, 0.504]], "relaxed_in": "r²SCAN", "starting_structure": "a calculated one from the Open Quantum Materials Database"}, "ground_state": {"method": "r²SCAN", "program": "dft", "energy_above_hull_meV_per_atom": 247, "magnetic_order": "antiferromagnetic"}, "notes_on_the_results": {"notes": ["Every transition is moved up by 1.05 eV, which makes the least direct gap 1.99 eV, as in HSE06. The band gap in HSE06 is 1.59 eV, and without phonons nothing is absorbed between the two.", "The transition across r²SCAN's least direct gap is forbidden or nearly so: its Kane energy 2|p|²/m is under 0.01 eV. The first transition at that point whose mean Kane energy is 1 eV or more lies 0.62 eV higher.", "Some polarisation reaches 1 per μm at 2.01 eV, and at 2.09 eV all of them do, a spread of 0.08 eV. The first polarisation lies at 37° from c and the last at 43° from a, 80° apart.", "Up to 9 eV, the mean ε₂, smoothed by 0.1 eV, has peaks of 15 at 2.9 eV and 7.7 at 5.0 eV.", "Light of 589 nm lies above the direct gap, so the index there is the real part of a complex one, which we haven't tested and which can change fast with the wavelength. The mean index rises by 0.2016 from 656 to 486 nm, for an Abbe number of 16.8, which doesn't count, since the crystal absorbs at or near those wavelengths.", "The mean indices, the absorption, its onsets and the efficiency are from n and k averaged over the three principal polarisations, whose permittivities are the eigenvalues of the complex tensor. The electronic permittivity is the mean of those eigenvalues in the static limit, and so needn't be the mean index squared. At 589 nm the three polarisations have indices of 3.97, 4.26 and 4.86, and coefficients 4πk/λ of 3.9, 2.3 and 5.0 per μm. The principal polarisations aren't all linear here, so their indices differ from those of linear ones, which give the birefringence. The onsets that are given for single polarisations are for linear ones, which needn't be these. Where the polarisations differ much, a real film or powder can be far from their mean, depending on its grains' size and orientation.", "Sunlight (AM1.5G) offers 25.9 mA/cm² above the band gap of 1.59 eV, of which a film 500 nm thick on a mirror, with no reflection at its front, absorbs 14.1 by direct transitions. With only the radiative loss of a perfect absorber with that gap, a film's efficiency would be 16.5%. With so indirect a gap a real film also absorbs with a phonon's help, as silicon does, and could be far more efficient. That is as uncertain as the absorption near the edge.", "The shift exceeds the gap that it corrects, so the strength of the absorption near the edge is uncertain. Where that absorption is strong, the index is uncertain too, even at long wavelengths. In a magnet one shift for all transitions is crude, and those within an ion's own shell, which colour many such crystals, are missing.", "The remaining notes are on the crystal's structure and ground state.", "The crystal's relaxation began in space group P4/nmm with 8 atoms in the primitive cell, and didn't keep that symmetry.", "Without a U, the gap in r²SCAN of a compound with moments on an open d shell can be several times too narrow."]}, "run_times": {"this_property": ["HSE06 single point with band energies (16 atoms, 36 k-points, bands at 11 k-points, spin-polarised): 2.0 min on 16 vCPUs (Intel Xeon).", "PBEsol+U single point (16 atoms, 12 k-points, spin-polarised): 14 s on 4 vCPUs (Intel Xeon).", "PBEsol+U single point (16 atoms, 12 k-points, spin-polarised): 7 s on 16 vCPUs (Intel Xeon).", "HSE06 single point with band energies, 2 runs (16 atoms, 36 k-points, bands at 11 k-points, spin-polarised): 10 to 17 min each on 16 vCPUs (Intel Xeon).", "PBEsol+U search for the lowest filling of the orbitals (16 atoms, 12 k-points, spin-polarised, light settings): 22 s on 4 vCPUs (Intel Xeon).", "r²SCAN single point with independent-particle optics, 2 runs (16 atoms, 144 k-points, spin-polarised): 4.8 min (1 k-point for the optics, 42 empty bands) and 79 min (75 empty bands, k·p interpolation between the k-points) on 4 vCPUs (Intel Xeon).", "Together these used 13 vCPU-hours."]}}